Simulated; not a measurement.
{"formula": "TbFe6Ge6", "space_group": "Cmcm", "property": "plasma frequency and Fermi velocity", "method": {"name": "r²SCAN", "program": "Our DFT code and BoltzTraP2 26.3.1", "known_error": "In our tests on 28 metals, its plasma frequencies missed the measured ones by 13% in the median and were mostly too high, most of all in the magnets Fe and FeSn, at 1.7 and 2.6 times the measured."}, "notes": ["BoltzTraP2 interpolated the bands from 2448 irreducible k-points. The sums over the Fermi surface are at 300 K, without spin–orbit coupling. The plasma frequency is Drude's, unscreened. All electrons are taken to have one mean free path λ, which isn't calculated. Correlations that make electrons heavier are left out.", "These are the figures of the magnetic order that is given, and can change much with that order.", "The remaining notes are on the crystal's structure and ground state.", "Tb is calculated as trivalent, with its 4f electrons held in the core, so their moment and levels are left out. Its PAW file is pslibrary's, regenerated with an added f projector that was set by agreement with VASP.", "r²SCAN puts the magnetic metals Cr, Fe and Co too low in energy beside many of their compounds, so one that has been made can seem unstable, most of all where that element is among its competing phases.", "r²SCAN can give a metal moments that are too large, or that the real one lacks, and can choose the wrong order."], "structure": {"cell": {"a": 8.178, "b": 17.703, "c": 5.129}, "sites": [["Tb", "4c", 0, 0.1275, 0.25], ["Fe", "8d", 0.25, 0.25, 0], ["Fe", "8e", 0.2499, 0, 0], ["Fe", "8g", 0.2495, 0.3751, 0.25], ["Ge", "4c", 0, 0.2955, 0.25], ["Ge", "4c", 0, 0.46, 0.25], ["Ge", "4c", 0, 0.7895, 0.25], ["Ge", "4c", 0, 0.9579, 0.25], ["Ge", "8g", 0.1535, 0.6247, 0.25]], "relaxed_in": "r²SCAN", "starting_structure": "a measured one from the Crystallography Open Database"}, "values": {"plasma_frequency_eV": 1.96, "rms_fermi_velocity_1e5_m_per_s": 2.45, "resistivity_times_mean_free_path_1e-16_ohm_m2": 33.5, "lowest_plasma_frequency_eV": 1.76, "highest_plasma_frequency_eV": 2.24, "resistivity_times_mean_free_path_along_best_axis_1e-16_ohm_m2": 28.0, "resistivity_times_mean_free_path_along_worst_axis_1e-16_ohm_m2": 39.9}, "ground_state": {"method": "r²SCAN", "program": "our DFT code", "energy_above_hull_meV_per_atom": 2, "magnetic_order_without_4f_moments": "antiferromagnetic"}, "notes_on_the_results": {"notes": ["The plasma frequency is 2.24 eV along a, 1.86 along c and 1.76 along b, with a root mean square of 1.96. On their own k-mesh, these sums have 0.35 states per eV and atom at the Fermi level.", "The resistivity times λ is 28.0 × 10⁻¹⁶ Ω m² along a, 34.6 along c and 39.9 along b, with a harmonic mean of 33.5."]}, "run_times": {"this_property": ["Our DFT code, r²SCAN single point with band energies, 36 runs (52 atoms, 112 k-points, spin-polarised): from 2.9 min (bands at 32 k-points) to 9.8 min (bands at 160 k-points) on 16 vCPUs (AMD EPYC), summing to 4.3 h.", "BoltzTraP2, band interpolation and Boltzmann transport, 6 runs (52 atoms): from 3 s (40 bands, 32 irreducible k-points) to 48 s (44 bands, 2,448 irreducible k-points) on 4 vCPUs (Intel Xeon), summing to 76 s.", "Together these used 69 vCPU-hours."]}}